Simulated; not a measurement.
{"formula": "Ti5VIr2", "space_group": "P-4m2", "property": "magnetocrystalline anisotropy and orbital moments", "method": {"name": "r²SCAN with spin–orbit coupling, in the projected form, by second variation, summed by tetrahedra, without the spins' canting", "program": "dft", "known_error": "On 20 ferromagnetic metals in our tests, given their measured structures and orders, it had the measured easy direction for 16 and the anisotropy constant within a factor of two for 10, but another order can reverse its sign. r²SCAN has no unique form for spins that can tilt. On 60 random magnets with small cells, in the DFT code but with smearing, older PAW data and coarser k-meshes, the spin–orbit part in its multicollinear form, which we trust less, differed from the projected form's by a median of 21%, and had the other sign for 6."}, "notes": ["In the calculated order, spins are opposed in all of the V–V pairs at 4.90 Å and in none at 4.99 Å. The real crystal's pattern can be another.", "With so heavy an element, second variation can be a third off a self-consistent result.", "The anisotropy is for 0 K, and includes the dipolar energy. We haven't tested the orbital moments against measurements.", "An element's sites are numbered as they come in the structure.", "The remaining notes are on the crystal's structure and ground state.", "r²SCAN can give a metal moments that are too large, or that the real one lacks, and can choose the wrong order."], "values": {"anisotropy_constant_MJ_per_m3": -0.38, "anisotropy_energy_meV_per_magnetic_atom": -0.29, "easy_plane_at_right_angles_to": "c", "direction_is_clear_of_the_k_point_error": true, "orbital_moments_μB": {"spins along c": {"Ti2": -0.014, "V": -0.018}, "spins along a": {"Ti2": -0.012, "V": -0.015}}}, "structure": {"cell": {"a": 4.99, "c": 4.905}, "sites": [["Ti", "1a", 0, 0, 0], ["Ti", "4k", 0.2493, 0.5, 0.2506], ["V", "1d", 0, 0, 0.5], ["Ir", "2g", 0, 0.5, 0.7475]], "relaxed_in": "r²SCAN", "starting_structure": "a calculated one from the Open Quantum Materials Database"}, "ground_state": {"method": "r²SCAN", "program": "dft", "energy_above_hull_meV_per_atom": 38, "magnetic_order": "antiferromagnetic"}, "notes_on_the_results": {"notes": ["Spin–orbit coupling is added to the collinear state by second variation. In r²SCAN the spin moments within atomic spheres are Ti2 ±0.31, V ±0.75 μB. The magnetic atoms are taken to be those of V.", "The spins lie in the plane at right angles to c. Along c they cost 0.291 meV per magnetic atom more, so K = −0.382 MJ/m³, to within about 0.043 from the k-points and how they are summed.", "In meV per magnetic atom, the energy along a less that along c is made of −0.320 from spin–orbit coupling in second variation with smearing, +0.028 from removing the smearing and +0.001 from the dipolar fields between the atoms (without a sample's shape). Half the change in each element's spin–orbit energy is Ti −0.012, V +0.004, Ir −0.262. That splits what two elements cause together equally between them, and would add up to the first part if second order were exact.", "Orbital moments are means over a site's atoms, projected on orthogonalised (Löwdin) atomic orbitals, in second variation, and positive where parallel to the atom's spin.", "The dipolar part is summed over the spin density of the run without spin–orbit coupling. It leaves out each atom's field on itself, taking an atom to be all the points that lie nearest to it. With touching spheres as the atoms, it would be +0.000 meV per magnetic atom, in place of +0.001.", "In its projected form, r²SCAN sees the spin density only along the direction that is being tested, so a tilt of the spins away from that direction has no exchange field. Symmetry lets the spins cant when they lie along some of these directions. The projected form leaves out the energy of that canting, which can exceed the whole anisotropy, and reverse its sign.", "The finest k-mesh has 1,728 points. The directions' energies are summed on it by tetrahedra, which have no smearing but converge more slowly with the k-mesh. The density, the spin and orbital moments and the elements' shares have a Gaussian smearing of 0.1 eV. The PAW data and the cutoff, of 627 eV, are the defaults of the DFT code."]}, "run_times": {"this_property": ["r²SCAN single point (16 atoms, 216 k-points, spin-polarised): 67 s on 8 vCPUs (Intel Xeon).", "NumPy and SciPy, dipolar sum over the spin density: 10 s on 8 vCPUs (Intel Xeon).", "r²SCAN single point with force-theorem magnetic anisotropy, continued from the converged state (16 atoms, 216 k-points, 1,728-point k-mesh for the non-self-consistent bands, spin-polarised): 9.5 min on 8 vCPUs (Intel Xeon).", "Together these used 87 vCPU-minutes."]}}